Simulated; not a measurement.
{"formula": "Ca3Fe7Si6O24", "space_group": "P1", "property": "band gap and magnetic moments under pressure", "method": {"name": "r²SCAN+U (U = 2.5 eV on Fe), from cells of slightly less and more volume with the shape and atoms relaxed, at 0 K", "program": "dft", "known_error": "In our tests of r²SCAN on nine mostly stiff crystals without moments, the gap's dE/d ln V was on average 1.0 eV from the measured one and its dE/dP 7 meV per GPa, though a soft crystal's error per GPa can be many times that, and those tests say nothing of a magnet's slopes."}, "notes": ["The remaining notes are on the crystal's structure and ground state.", "In our tests on oxides, the gap in r²SCAN with a U missed measured ones by 0.5 eV on average, and was about as often too wide as too narrow.", "r²SCAN+U can choose the wrong magnetic order, or give one to a crystal that really has none.", "With a U, an order of the d orbitals can distort a crystal far more than it really does."], "caution": "Some of these results are doubtful; see the notes after them.", "structure": {"cell": {"a": 10.313, "b": 10.319, "c": 10.323, "alpha": 109.47, "beta": 109.45, "gamma": 109.44}, "sites": [["Ca", "1a", 0, 0, 0], ["Ca", "1a", 0.0002, 0.125, 0.3748], ["Ca", "1a", 0.1251, 0.1252, 0.7492], ["Ca", "1a", 0.2499, 0.4993, 0.7493], ["Ca", "1a", 0.2502, 0.8747, 0.8746], ["Ca", "1a", 0.6254, 0.8749, 0.9998], ["Fe", "1a", 0.1287, 0.6211, 0.2558], ["Fe", "1a", 0.3744, 0.7494, 0.1295], ["Fe", "1a", 0.376, 0.7501, 0.6201], ["Fe", "1a", 0.3801, 0.2543, 0.1287], ["Fe", "1a", 0.3815, 0.2492, 0.6242], ["Fe", "1a", 0.5009, 0.6222, 0.3727], ["Fe", "1a", 0.5015, 0.9974, 0.4965], ["Fe", "1a", 0.6239, 0.3752, 0.4982], ["Fe", "1a", 0.7515, 0.377, 0.8782], ["Fe", "1a", 0.752, 0.5072, 0.2544], ["Fe", "1a", 0.8689, 0.2505, 0.6248], ["Fe", "1a", 0.8705, 0.7457, 0.6208], ["Fe", "1a", 0.8744, 0.2555, 0.1247], ["Fe", "1a", 0.876, 0.7445, 0.1251], ["Si", "1a", 0.1233, 0.8707, 0.4956], ["Si", "1a", 0.124, 0.3776, 0.002], ["Si", "1a", 0.2529, 0.3785, 0.3745], ["Si", "1a", 0.2545, 0.0018, 0.2535], ["Si", "1a", 0.5023, 0.1266, 0.8726], ["Si", "1a", 0.5039, 0.4993, 0.0018], ["Si", "1a", 0.6243, 0.1268, 0.2533], ["Si", "1a", 0.626, 0.621, 0.748], ["Si", "1a", 0.7461, 0.8725, 0.3748], ["Si", "1a", 0.7478, 0.0018, 0.748], ["Si", "1a", 0.9962, 0.6212, 0.873], ["Si", "1a", 0.998, 0.5003, 0.4958], ["O", "1a", 0.0715, 0.2421, 0.2307], ["O", "1a", 0.0721, 0.9534, 0.2155], ["O", "1a", 0.0788, 0.341, 0.8207], ["O", "1a", 0.079, 0.8646, 0.633], ["O", "1a", 0.171, 0.0527, 0.533], ["O", "1a", 0.171, 0.2423, 0.01], ["O", "1a", 0.1785, 0.6595, 0.9207], ["O", "1a", 0.1793, 0.6438, 0.6332], ["O", "1a", 0.2607, 0.046, 0.1161], ["O", "1a", 0.2623, 0.3408, 0.5187], ["O", "1a", 0.2648, 0.8305, 0.4966], ["O", "1a", 0.2683, 0.5576, 0.1439], ["O", "1a", 0.2886, 0.5588, 0.4141], ["O", "1a", 0.2934, 0.8597, 0.2524], ["O", "1a", 0.3675, 0.1357, 0.9202], ["O", "1a", 0.3676, 0.3549, 0.8206], ["O", "1a", 0.3935, 0.3775, 0.3334], ["O", "1a", 0.3959, 0.1495, 0.4316], ["O", "1a", 0.465, 0.6428, 0.0107], ["O", "1a", 0.465, 0.9452, 0.8281], ["O", "1a", 0.4807, 0.9454, 0.1159], ["O", "1a", 0.482, 0.6594, 0.7384], ["O", "1a", 0.4968, 0.1581, 0.7257], ["O", "1a", 0.5024, 0.4599, 0.1434], ["O", "1a", 0.5656, 0.8358, 0.3351], ["O", "1a", 0.5677, 0.8581, 0.6061], ["O", "1a", 0.5843, 0.2679, 0.2527], ["O", "1a", 0.5881, 0.442, 0.7154], ["O", "1a", 0.6619, 0.1584, 0.4321], ["O", "1a", 0.6654, 0.6221, 0.6065], ["O", "1a", 0.6823, 0.2682, 0.0164], ["O", "1a", 0.6841, 0.539, 0.0377], ["O", "1a", 0.7478, 0.7316, 0.4154], ["O", "1a", 0.7528, 0.148, 0.715], ["O", "1a", 0.7687, 0.137, 0.2153], ["O", "1a", 0.7699, 0.7583, 0.9292], ["O", "1a", 0.7843, 0.8637, 0.231], ["O", "1a", 0.7847, 0.046, 0.9292], ["O", "1a", 0.8547, 0.443, 0.7257], ["O", "1a", 0.8573, 0.5414, 0.4964], ["O", "1a", 0.8825, 0.0537, 0.5191], ["O", "1a", 0.8827, 0.9544, 0.7391], ["O", "1a", 0.9594, 0.6233, 0.0164], ["O", "1a", 0.9657, 0.4628, 0.3168], ["O", "1a", 0.9759, 0.7291, 0.3172], ["O", "1a", 0.9797, 0.3741, 0.0381], ["O", "1a", 0.9878, 0.3557, 0.5331], ["O", "1a", 0.9894, 0.7584, 0.8286]], "relaxed_in": "r²SCAN+U (U = 2.5 eV on Fe)", "starting_structure": "a calculated one from the Materials Project"}, "values": {"gap_slope_with_pressure_meV_per_GPa": null, "gap_slope_with_log_volume_eV": null, "least_direct_gap_slope_with_log_volume_eV": null, "log_moment_slope_with_log_volume": 0.03, "hydrostatic_bulk_modulus_GPa": 154}, "ground_state": {"method": "r²SCAN+U", "program": "dft", "energy_above_hull_meV_per_atom": 25, "band_gap_eV": 1.74, "magnetic_order": "ferrimagnetic"}, "notes_on_the_results": {"notes": ["With 2% less and more volume (steps of 0.02 in ln V), and the shape and atoms relaxed, in the same magnetic order, the pressure changes by +3.28 and −2.88 GPa, which is a bulk modulus of 154 GPa. Each 1% of volume changes a by 0.34%, b by 0.35% and c by 0.32%, and the angles too.", "The r²SCAN+U gap changes by −30 meV when squeezed and by +22 meV when stretched. Those make no single slope. The squeezed side alone gives a dE/d ln V of 1.50 eV and the stretched side 1.08, and neither counts as a result.", "The least direct gap changes by −29 meV when squeezed and by +20 meV when stretched. Those make no single slope. The squeezed side alone gives a dE/d ln V of 1.46 eV and the stretched side 1.01, and neither counts as a result.", "The integral of the spin density's size, which is 0.79 μB per atom, changes by −0.06% when squeezed and by +0.06% when stretched, so d ln m/d ln V is 0.03. The net moment doesn't change.", "The remaining notes are on the crystal's structure and ground state.", "The crystal's structure is within 0.1 Å of space group C2.", "The crystal's relaxation began in space group I4_132 with 80 atoms in the primitive cell, and didn't keep that symmetry."]}, "run_times": {"this_property": ["r²SCAN+U relaxation in a fixed cell, 9 runs (80 atoms, 4×4×4 k-mesh, spin-polarised): from 12 min (6 steps) to 20 min (5 steps) on 32 vCPUs (Intel Xeon), summing to 2.3 h.", "r²SCAN+U single point with band energies, 3 runs (80 atoms, 4×4×4 k-mesh, spin-polarised): from 11 min to 20 min (both of those: bands at 85 k-points) on 16 vCPUs (Intel Xeon), summing to 43 min.", "Together these used 85 vCPU-hours."]}}